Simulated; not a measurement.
{"formula": "K2SrGeCl6", "space_group": "R3", "property": "electric field gradients and quadrupole couplings", "method": {"name": "r²SCAN+rVV10", "program": "dft", "known_error": "In our tests on 74 crystals, 83 quadrupole couplings of various elements lay typically 10% from the measured ones, and within 25% four times in five, though small ones can be far off."}, "notes": ["The gradients are for atoms at rest. Vzz is the tensor's principal value of largest size. A coupling is the size of eQVzz/h, for the isotope's tabulated quadrupole moment Q (Stone, IAEA, INDC(NDS)-0833, 2021). A site's number counts its element's sites in the structure's order.", "The remaining notes are on the crystal's structure and ground state.", "The gap of a halide in r²SCAN+rVV10 is typically 25 to 35% too narrow, by our tests."], "values": {"sites": {"K1": {"Vzz_1e21_V_per_m2": 1.34, "asymmetry": 0.0, "isotope": "39K", "quadrupole_coupling_size_MHz": 1.96, "highest_NQR_line_MHz": 0.979}, "K2": {"Vzz_1e21_V_per_m2": 1.02, "asymmetry": 0.0, "isotope": "39K", "quadrupole_coupling_size_MHz": 1.48, "highest_NQR_line_MHz": 0.742}, "Sr": {"Vzz_1e21_V_per_m2": 1.31, "asymmetry": 0.0, "isotope": "87Sr", "quadrupole_coupling_size_MHz": 9.66, "highest_NQR_line_MHz": 1.61}, "Ge": {"Vzz_1e21_V_per_m2": 0.21, "asymmetry": 0.0, "isotope": "73Ge", "quadrupole_coupling_size_MHz": 0.999, "highest_NQR_line_MHz": 0.166}, "Cl1": {"Vzz_1e21_V_per_m2": 6.58, "asymmetry": 0.04, "Vzz_axis": "towards a neighbouring Ge", "isotope": "35Cl", "quadrupole_coupling_size_MHz": 13.0, "highest_NQR_line_MHz": 6.5}, "Cl2": {"Vzz_1e21_V_per_m2": 7.23, "asymmetry": 0.02, "Vzz_axis": "towards a neighbouring Ge", "isotope": "35Cl", "quadrupole_coupling_size_MHz": 14.3, "highest_NQR_line_MHz": 7.14}}}, "structure": {"cell": {"a": 7.511, "c": 18.369}, "sites": [["K", "3a", 0, 0, 0], ["K", "3a", 0, 0, 0.4995], ["Sr", "3a", 0, 0, 0.2235], ["Ge", "3a", 0, 0, 0.7206], ["Cl", "9b", 0.0688, 0.3362, 0.795], ["Cl", "9b", 0.0828, 0.72, 0.3004]], "relaxed_in": "r²SCAN+rVV10", "starting_structure": "a calculated one from the Alexandria database"}, "ground_state": {"method": "r²SCAN+rVV10", "program": "dft", "energy_above_hull_meV_per_atom": 76, "magnetic_order": "none"}, "notes_on_the_results": {"notes": ["By Löwdin's projections, Cl1's p orbital along the axis of Vzz holds 1.75 electrons, and the two across it 1.91 each on average; Cl2's p orbital along the axis of Vzz holds 1.74 electrons, and the two across it 1.91 each on average. These counts move charge from anions to cations, so they compare only between sites with like neighbours, and to about 0.03 electron. In our tests an imbalance of under 0.2 electron followed the gradient poorly."]}, "run_times": {"this_property": ["r²SCAN+rVV10 single point with electric field gradients (10 atoms, 5×5×5 k-mesh): 45 s on 4 vCPUs (Intel Xeon).", "r²SCAN+rVV10 single point (10 atoms, 5×5×5 k-mesh): 37 s on 4 vCPUs (Intel Xeon).", "Together these used 5.5 vCPU-minutes."]}}